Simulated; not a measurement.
{"material": "amorphous Si₁₅Ge₁₂Se₇₃", "family": "selector and phase-change alloys", "design": {"base": "Se", "second": "Ge", "second_percent": 12, "third": "Si", "third_percent": 15, "fourth": null, "fourth_percent": 0}, "nominal_atomic_percent": {"Ge": 12.0, "Se": 73.0, "Si": 15.0}, "method": "One cell of this glass, which learned potentials quenched from the melt and DFT then relaxed. One cell's values scatter about the glass's. The melts were cooled under a load, which was chosen to bring six trial glasses near their measured densities. So fast a quench leaves more disorder than a real glass has, and the composition may really crystallise or unmix. VASP then calculated the cells in r²SCAN+rVV10 at one k-point, without spin. A cell counts as relaxed if no force is over 0.15 eV/Å. A learned potential proposes how the ions follow a strain or a field, and directions in which it slides are pinned. That can leave one cell's modulus a fifth too high. The moduli are Voigt's averages, an upper bound. Neighbours are counted within 0.4 Å of the sum of their covalent radii but not across four-membered rings, and their means are over the atoms. The mean bond length averages each kind of bond's median. The formation energy is from the elements' crystals and molecules, whose runs had their own cutoff and k-meshes, with no correction. The electrons' responses are plain r²SCAN's. The spectrum is of independent electrons on a finer mesh, with the empty bands raised by HSE06's shift. Tauc's line is fitted where α is 100,000 to 400,000 per cm. The index is at 1550 nm, from that spectrum alone. The index leaves out the defects' absorption, below the Tauc gap or under 0.25 eV in r²SCAN. A nearly gapless cell's index can be a fifth from the others'.", "check_against_measurements": {"summary": "Against measurements on chalcogenide films and glasses, this method's mean error, and its root-mean-square error in a change, were: density 3% low and 4% (32 cases, and 1 with no value); Young's modulus 14% low and 20% (32 cases); index 7% high and 11% (18 cases); dielectric constant κ 4% high and 24% (8 cases, and 2 with no value); Tauc gap 22% low and 29% (27 cases). Over amorphous materials of all sorts, they were 1% high and 2% for 50 bond lengths, and 1% high and 13% for 53 coordination numbers. Between like materials the Tauc gap did no better than predicting no change. There were too few cases to judge dielectric constant κ. No formation energy or thermal conductivity was compared.", "properties": {"density": {"bar": "met", "least_change_taken_as_resolved": "10%"}, "Young's modulus": {"bar": "missed, with an error in a change of 20%, against a bar of 13% and 44% for predicting no change", "least_change_taken_as_resolved": "22%"}, "refractive index": {"bar": "missed, with an error in a change of 11%, against a bar of 3.5% and 22% for predicting no change", "least_change_taken_as_resolved": "13%"}, "mean bond length": {"bar": "missed, with an error in a change of 2.7% among films, against a bar of 2% and 22% for predicting no change", "least_change_taken_as_resolved": "4%"}, "mean coordination number": {"bar": "missed, with an error in a change of 13% (15% among films), against a bar of 10% and 69% for predicting no change", "least_change_taken_as_resolved": "17%"}}, "failed": {"Tauc gap, between like materials": "an error in a change of 29%, against a bar of 9% and 24% for predicting no change"}}, "atoms_in_the_cell": {"Ge": 12, "Se": 73, "Si": 15}, "density_g_per_cm3": 3.767, "youngs_modulus_gpa": 13.628, "mean_coordination": 2.54, "mean_bond_length_angstrom": 2.335, "formation_energy_ev_per_atom": -0.246, "static_dielectric_constant": 6.547, "refractive_index": 2.265, "tauc_gap_ev": 1.503, "bulk_modulus_gpa": 11.032, "shear_modulus_gpa": 5.265, "electronic_dielectric_constant": 5.185, "hse06_gap_between_levels_at_gamma_ev": 2.181, "failures": [], "structure_from_the_learned_potential": {"cubic_cell_side_angstrom": 14.586, "positions_angstrom": {"Ge": [[6.448, 6.689, 10.438], [7.441, 9.327, 4.884], [4.472, 1.808, 2.137], [8.426, 6.81, 13.698], [11.655, 7.914, 10.61], [1.271, 7.141, 5.983], [6.752, 1.288, 9.409], [12.899, 5.212, 4.581], [10.643, 7.914, 5.039], [3.51, 6.104, 10.494], [10.516, 4.972, 12.531], [7.783, 3.969, 8.184]], "Se": [[7.685, 6.32, 8.435], [0.605, 2.046, 2.82], [10.145, 0.485, 6.138], [8.793, 14.212, 1.084], [5.737, 4.618, 4.033], [2.39, 2.771, 11.755], [7.477, 3.139, 3.457], [7.791, 7.666, 1.252], [8.247, 4.53, 13.116], [12.074, 14.359, 2.637], [11.513, 13.632, 13.52], [10.265, 12.065, 8.413], [4.165, 14.064, 2.591], [5.336, 4.744, 11.171], [5.257, 0.986, 11.224], [11.826, 5.872, 2.555], [0.782, 6.718, 8.283], [0.58, 10.852, 13.684], [11.913, 2.651, 8.31], [5.59, 9.363, 3.425], [8.409, 7.158, 4.874], [7.245, 8.142, 12.146], [10.111, 9.605, 11.16], [10.027, 10.631, 0.458], [12.367, 8.925, 8.524], [6.226, 9.578, 6.906], [6.264, 0.429, 5.421], [0.373, 4.442, 0.045], [4.869, 11.781, 9.987], [13.653, 7.96, 11.896], [3.325, 2.108, 0.085], [10.811, 5.718, 10.264], [10.556, 14.042, 9.724], [6.045, 12.645, 13.48], [2.335, 9.605, 2.481], [11.133, 2.634, 0.602], [8.139, 12.581, 12.32], [2.653, 13.272, 12.279], [3.919, 3.129, 4.085], [0.838, 12.883, 2.04], [7.731, 9.859, 0.529], [13.392, 13.831, 7.227], [11.68, 8.18, 2.921], [14.49, 8.998, 5.46], [0.007, 12.16, 4.158], [7.425, 13.805, 8.503], [9.055, 4.092, 6.141], [9.109, 10.94, 4.415], [4.604, 8.081, 9.851], [5.467, 13.688, 7.209], [2.071, 13.213, 8.448], [1.704, 9.947, 10.324], [0.663, 8.226, 1.554], [8.633, 2.653, 9.963], [13.112, 11.824, 10.848], [14.505, 0.65, 14.25], [14.054, 4.39, 10.862], [11.848, 3.05, 12.96], [3.61, 7.145, 5.558], [3.093, 11.003, 5.784], [5.783, 2.748, 7.778], [11.987, 6.463, 6.367], [12.196, 2.926, 4.53], [14.08, 0.573, 10.752], [0.696, 5.267, 4.596], [1.178, 2.124, 8.133], [2.445, 5.101, 8.625], [6.234, 13.589, 3.605], [10.576, 10.073, 6.063], [6.601, 2.536, 1.368], [2.211, 6.525, 12.434], [10.821, 6.935, 13.815], [13.759, 9.788, 0.66]], "Si": [[9.524, 12.676, 14.149], [1.382, 10.359, 4.421], [1.124, 2.365, 0.624], [11.509, 10.67, 9.722], [10.803, 2.655, 6.313], [2.614, 12.048, 10.337], [4.496, 9.262, 5.441], [0.64, 2.511, 10.298], [0.328, 0.064, 8.699], [14.191, 0.187, 1.876], [11.574, 0.43, 7.913], [4.867, 13.349, 11.65], [10.927, 0.344, 0.732], [1.126, 4.538, 12.464], [14.424, 10.108, 11.645]]}}, "structure_relaxed_by_dft": {"cubic_cell_side_angstrom": 14.598, "positions_angstrom": {"Ge": [[6.445, 6.725, 10.522], [7.421, 9.353, 4.902], [4.462, 1.858, 2.134], [8.434, 6.83, 13.699], [11.713, 7.884, 10.542], [1.225, 7.156, 5.974], [6.836, 1.258, 9.568], [12.864, 5.209, 4.572], [10.654, 7.962, 4.976], [3.508, 6.088, 10.441], [10.53, 4.967, 12.449], [7.815, 3.953, 8.326]], "Se": [[7.716, 6.312, 8.554], [0.593, 2.076, 2.785], [10.164, 0.446, 6.15], [8.744, 14.184, 1.023], [5.75, 4.762, 3.855], [2.443, 2.735, 11.692], [7.455, 3.226, 3.414], [7.932, 7.614, 1.304], [8.239, 4.568, 13.009], [12.047, 14.379, 2.579], [11.482, 13.658, 13.484], [10.214, 12.079, 8.456], [4.135, 14.163, 2.731], [5.324, 4.769, 11.23], [5.704, 0.9, 11.637], [11.821, 5.865, 2.521], [0.789, 6.795, 8.3], [0.533, 10.897, 13.687], [11.954, 2.616, 8.303], [5.572, 9.343, 3.432], [8.421, 7.193, 4.921], [7.16, 8.209, 12.247], [10.07, 9.505, 11.049], [10.142, 10.637, 0.497], [12.459, 8.946, 8.497], [6.183, 9.569, 6.923], [6.214, 0.607, 5.51], [0.366, 4.423, 14.568], [4.908, 11.865, 10.058], [13.682, 7.967, 11.882], [3.359, 2.194, 0.053], [10.94, 5.666, 10.185], [10.576, 14.038, 9.749], [5.993, 12.427, 13.599], [2.317, 9.658, 2.46], [11.137, 2.629, 0.559], [8.052, 12.274, 12.41], [2.657, 13.37, 12.297], [3.941, 3.257, 4.021], [0.812, 12.915, 2.061], [7.851, 9.837, 0.687], [13.403, 13.752, 7.262], [11.66, 8.174, 2.831], [14.443, 8.977, 5.325], [14.583, 12.197, 4.176], [7.413, 13.805, 8.547], [9.044, 4.096, 6.251], [9.07, 10.979, 4.382], [4.593, 8.081, 9.83], [5.455, 13.822, 7.267], [2.141, 13.261, 8.472], [1.707, 10.006, 10.347], [0.647, 8.272, 1.535], [8.748, 2.619, 10.049], [13.027, 11.804, 10.918], [14.557, 0.625, 14.241], [14.08, 4.328, 10.832], [11.841, 3.03, 12.922], [3.563, 7.137, 5.521], [3.061, 11.0, 5.788], [5.788, 2.737, 7.995], [11.983, 6.513, 6.329], [12.109, 2.931, 4.518], [14.122, 0.529, 10.751], [0.658, 5.221, 4.663], [1.145, 2.097, 8.088], [2.407, 5.105, 8.578], [6.285, 13.827, 3.64], [10.627, 10.142, 5.954], [6.614, 2.504, 1.337], [2.199, 6.508, 12.377], [10.83, 6.939, 13.732], [13.738, 9.805, 0.646]], "Si": [[9.529, 12.63, 14.146], [1.355, 10.381, 4.408], [1.153, 2.369, 0.588], [11.501, 10.643, 9.693], [10.774, 2.636, 6.343], [2.641, 12.102, 10.381], [4.459, 9.251, 5.442], [0.664, 2.468, 10.273], [0.339, 0.025, 8.69], [14.178, 0.21, 1.849], [11.598, 0.391, 7.922], [4.905, 13.356, 11.799], [10.879, 0.347, 0.681], [1.159, 4.498, 12.411], [14.416, 10.124, 11.648]]}}, "run_times": ["melt and quench on a learned NEP in LAMMPS, and an anneal on PET-MAD-S 1.6, 6 runs (100 atoms): 1,005 to 1,084 s each on 4 vCPUs (AMD EPYC).", "r²SCAN+rVV10 relaxation in VASP, 6 runs (100 atoms): 519 to 5,241 s each on 16 vCPUs (AMD EPYC).", "r²SCAN response to a field in VASP, 4 runs (100 atoms): 1,180 to 2,744 s each on 16 vCPUs (AMD EPYC, Intel Xeon).", "r²SCAN+rVV10 force constants in VASP, 4 runs (100 atoms): 448 to 834 s each on 16 vCPUs (AMD EPYC).", "r²SCAN+rVV10 elastic constants in VASP, 6 runs (100 atoms): 854 to 1,396 s each on 16 vCPUs (AMD EPYC, Intel Xeon).", "HSE06 levels in VASP, 4 runs (100 atoms): 150 to 248 s each on 16 vCPUs (AMD EPYC, Intel Xeon).", "r²SCAN optical spectrum in VASP, 4 runs (100 atoms): 599 to 953 s each on 16 vCPUs (AMD EPYC)."]}